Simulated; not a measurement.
{"material": "amorphous Al₃O₃N", "defect": "C in place of O", "method": "These results are calculated by density functional theory, in the hybrid HSE06 unless a key names another functional. The film is modelled by 6 periodic cells, with no surface, which were chosen from 12 for a low energy and a wide gap. First the learned potential PET-MAD-S 1.6 quenched them from the melt at about 60 K/ps, with springs to keep hot anions from pairing. r²SCAN then aged each by keeping whichever of over 100 local disturbances lowered it, and r²SCAN+rVV10 relaxed it to zero stress. Plain r²SCAN then relaxed its atoms once more. Each site is a random O atom of a cell. The film only relaxes about the defect, and isn't melted or annealed with it, so an impurity that was there during growth may be bonded otherwise. Our plane-wave PAW DFT code relaxed each charge at fixed volume and spin, first in r²SCAN (500 eV) from distorted starts and from the neighbouring charges' structures, and then in HSE06 (450 eV) from the best of those, at the k-point (¼, ¼, ¼), with Γ too for the band edges. Spin–orbit coupling and zero-point motion are left out. Charged cells have Kumagai and Oba's correction, and vertical levels that of Gake et al., both in our own code, with the film's dielectric constants from perturbation theory in r²SCAN, at Γ in one to three of its cells.", "known_error": "In our tests, mostly on vacancies, H and main-group guests in oxides and nitrides, a site's thermodynamic level in HSE06 moved by 0.05 eV in VASP at the same structures (root mean square), by 0.2 in a cell four times as large, and by 0.2 with 60% more starts, which moved a mean of six sites by 0.1. Most hardly moved, and a few by 1 eV or more. Those starts moved HSE06's vertical levels by 0.4 eV, and formation energies in both HSE06 and r²SCAN by 0.2, apart from two sites in Si₃N₄. Where we compared them, HSE06's gaps of such cells lay from about 1.5 eV under measured ones (SiO₂ and AlN) to about 1 over (Nb₂O₅), so whether a level near an edge is in a real film's gap isn't settled.", "check_against_measurements": "We found no measured level of an identified defect in an amorphous nitride. In HSE06, eleven vertical levels in amorphous oxides were 0.9 eV from measured absorption, photoemission and detrapping energies (root mean square), which misses our bar of 0.6, though an absorption also has the attraction that these leave out. The error in a change was 1.2 eV, against 2.1 for predicting none. HSE06's thermodynamic levels in two silicate glasses failed against redox potentials in melts: under 80% of pairs were in order, and changes were worse than predicting none. A melt compensates each charge and these cells don't, and the errors follow the defect's charge, by about 1 eV for each unit.", "definitions": "A level is the Fermi level at which two relaxed charges are equal in energy, whatever barrier lies between them. A vertical level keeps the atoms of its first charge, and has no attraction between electron and hole. Each method's edges are its own highest filled and lowest empty levels of the same cell with nothing added. They can be tail states, and they and the film's own traps can lie on the miscoordinated atoms that a fast quench leaves. U is the level at which a charge gains an electron less that at which it loses one. It is given only at sites where every carrier is on or beside the defect, so its mean needn't be the difference of the mean levels. A carrier counts as spread if under about half of it lies in a sphere of 15 atoms' volume. So small a cell can't hold a shallow, hydrogen-like state. A state with no unpaired electron is spin-restricted. Each method has its own state of each charge, which is the lowest that it found, except that one with a spread carrier has to be 0.7 eV lower to count, and one with a carrier trapped elsewhere 0.5 eV. Charges that weren't tried can be lower, as the film itself can trap further carriers. A bond is any contact within 0.45 Å of the covalent radii's sum that no third atom bridges at over 80°. Formation energies have the Fermi level at the method's own valence edge, and exchange atoms with graphite and O₂ molecules. They leave out what the glass itself gained, where undoing the defect shows a gain. An atom's spin or share is that in its Voronoi cell.", "charges_tried": ["+2", "+1", "0", "−1", "−2"], "site": "3 of 6", "place_angstrom": [10.93, 1.62, 8.85], "bonds_of_the_O_that_was_there_in_r2scan": "Al at 1.74, Al at 1.78, Al at 2.15 Å", "the_host_cells_atoms_by_number_of_bonds_in_r2scan": {"Al": {"4": 30, "5": 18}, "N": {"4": 16}, "O": {"2": 2, "3": 42, "4": 4}}, "structure_before_relaxing_made_from_the_r2scan_host": {"lattice_angstrom": [[10.847, -0.147, 0.051], [-0.147, 10.408, 0.004], [0.052, 0.003, 10.588]], "positions_angstrom": {"Al1": [5.86, 2.33, 2.82], "Al2": [1.14, 2.17, 2.41], "Al3": [4.69, 9.88, 2.21], "Al4": [3.04, 9.25, 5.79], "Al5": [9.18, 1.27, 5.56], "Al6": [9.52, 7.9, 7.76], "Al7": [4.68, 2.75, 0.03], "Al8": [5.92, 0.43, 5.23], "Al9": [10.06, 4.05, 5.0], "Al10": [2.42, 0.37, 0.4], "Al11": [1.99, 4.56, 0.81], "Al12": [1.47, 9.47, 2.86], "Al13": [9.42, 0.14, 8.49], "Al14": [7.47, 4.76, 3.58], "Al15": [8.58, 6.96, 5.3], "Al16": [4.9, 5.18, 2.05], "Al17": [6.89, 4.05, 8.96], "Al18": [5.64, 7.98, 4.81], "Al19": [2.44, 7.37, 8.73], "Al20": [6.34, 5.87, 6.72], "Al21": [0.89, 0.47, 5.05], "Al22": [10.2, 4.46, 2.13], "Al23": [5.68, 1.52, 8.08], "Al24": [4.37, 9.82, 9.83], "Al25": [8.96, 5.16, 7.71], "Al26": [10.89, 2.48, 7.29], "Al27": [6.15, 7.39, 1.9], "Al28": [7.28, 9.1, 10.59], "Al29": [8.81, 2.18, 2.23], "Al30": [2.03, 5.33, 3.52], "Al31": [9.88, 5.41, 10.22], "Al32": [7.65, 1.55, 0.05], "Al33": [7.11, 3.13, 5.82], "Al34": [10.86, 2.39, 10.4], "Al35": [1.05, 7.64, 5.66], "Al36": [4.49, 4.1, 4.77], "Al37": [3.51, 6.43, 6.39], "Al38": [8.67, 9.84, 3.88], "Al39": [9.2, 7.65, 2.17], "Al40": [1.35, 4.98, 6.85], "Al41": [6.47, 8.73, 7.71], "Al42": [3.14, 1.87, 6.47], "Al43": [3.14, 7.53, 0.86], "Al44": [1.42, 9.88, 8.01], "Al45": [0.61, 7.22, 1.1], "Al46": [10.03, 10.27, 1.04], "Al47": [3.24, 3.97, 8.44], "Al48": [5.34, 6.79, 9.55], "N49": [9.84, 6.17, 1.33], "N50": [2.04, 6.25, 1.81], "N51": [10.41, 4.31, 6.87], "N52": [2.11, 8.34, 7.2], "N53": [4.8, 6.65, 0.9], "N54": [2.94, 9.36, 1.62], "N55": [2.71, 5.7, 8.02], "N56": [0.28, 4.31, 0.18], "N57": [7.26, 4.31, 7.17], "N58": [1.93, 5.99, 5.39], "N59": [0.84, 1.2, 0.79], "N60": [6.37, 2.37, 9.6], "N61": [6.18, 3.52, 4.22], "N62": [-0.07, 8.85, 1.8], "N63": [8.71, -0.05, 10.26], "N64": [1.57, 9.09, 4.64], "O65": [4.05, 1.11, 0.27], "O66": [1.88, 3.29, 7.37], "O67": [5.08, 3.45, 1.61], "O68": [7.68, 0.53, 4.61], "O69": [6.18, 9.21, 5.92], "O70": [4.01, 10.74, 5.91], "O71": [8.46, 3.96, 2.39], "O72": [9.21, 0.36, 2.44], "O73": [1.53, 0.82, 3.41], "O74": [4.01, 7.81, 5.34], "O75": [1.78, 0.65, 6.67], "O76": [6.71, 6.66, 5.12], "O77": [5.5, 5.04, 9.3], "O78": [10.02, 6.49, 8.78], "O79": [7.69, 8.11, 1.38], "O80": [3.37, 2.87, 5.1], "O81": [7.11, 1.71, 1.76], "O82": [9.13, 1.43, 7.29], "O83": [5.59, 9.62, 0.63], "O84": [3.95, 8.03, 9.59], "O85": [6.5, 5.83, 2.6], "O86": [5.53, 8.53, 3.12], "O87": [6.33, 1.68, 6.46], "O88": [3.89, 5.17, 3.5], "O89": [9.89, 10.2, 5.06], "O90": [8.23, 9.2, 7.74], "O91": [0.24, 4.96, 3.65], "O92": [4.14, 2.42, 7.94], "O93": [1.62, 7.53, 10.26], "O94": [5.42, 7.16, 7.59], "O95": [10.42, 2.67, 2.74], "O96": [10.18, 7.5, 6.08], "O97": [-0.25, 9.47, 8.3], "O98": [6.72, 7.94, 9.44], "O99": [3.24, 3.76, 10.23], "O100": [8.67, 2.87, 5.01], "O101": [8.14, 6.7, 7.09], "O102": [2.55, 10.19, 9.34], "O103": [8.51, 4.61, 9.43], "O104": [8.79, 5.36, 4.62], "O105": [0.13, 2.18, 5.47], "O106": [5.47, 10.18, 8.47], "O107": [4.74, 5.15, 6.16], "O108": [8.63, 8.07, 3.82], "O109": [5.2, 0.76, 3.4], "O110": [9.16, 2.33, 0.44], "O111": [2.15, 3.59, 2.28], "C112": [10.93, 1.62, 8.85]}}, "gap_in_hse06_ev": 4.9, "gap_in_r2scan_ev": 3.96, "levels": [{"charges": "+2/+1", "above_valence_edge_in_hse06_ev": 1.93, "below_conduction_edge_in_hse06_ev": 2.96, "above_valence_edge_in_r2scan_ev": 1.25}, {"charges": "+1/0", "above_valence_edge_in_hse06_ev": 2.44, "below_conduction_edge_in_hse06_ev": 2.46, "above_valence_edge_in_r2scan_ev": 1.72}, {"charges": "0/−1", "above_valence_edge_in_hse06_ev": 3.27, "below_conduction_edge_in_hse06_ev": 1.63, "above_valence_edge_in_r2scan_ev": 2.35}, {"charges": "−1/−2", "above_valence_edge_in_hse06_ev": 3.46, "below_conduction_edge_in_hse06_ev": 1.44, "above_valence_edge_in_r2scan_ev": 2.81}], "vertical_levels": [{"from_charge": "+2", "to_charge": "+1", "above_valence_edge_in_hse06_ev": 4.36, "below_conduction_edge_in_hse06_ev": 0.54}, {"from_charge": "+1", "to_charge": "+2", "above_valence_edge_in_hse06_ev": -0.03, "below_conduction_edge_in_hse06_ev": 4.93, "notes_on_hse06": ["Here it lies within the valence band."]}, {"from_charge": "+1", "to_charge": "0", "above_valence_edge_in_hse06_ev": 4.16, "below_conduction_edge_in_hse06_ev": 0.73}, {"from_charge": "0", "to_charge": "+1", "above_valence_edge_in_hse06_ev": 0.39, "below_conduction_edge_in_hse06_ev": 4.51}, {"from_charge": "−1", "to_charge": "0", "above_valence_edge_in_hse06_ev": 1.12, "below_conduction_edge_in_hse06_ev": 3.78}, {"from_charge": "−1", "to_charge": "−2", "above_valence_edge_in_hse06_ev": 5.13, "below_conduction_edge_in_hse06_ev": -0.23, "notes_on_hse06": ["Here it lies within the conduction band."]}, {"from_charge": "−2", "to_charge": "−1", "above_valence_edge_in_hse06_ev": 1.99, "below_conduction_edge_in_hse06_ev": 2.91}], "u_by_charge_in_hse06_ev": {"+1": 0.5, "0": 0.83, "−1": 0.19}, "states_in_hse06": [{"charge": "+2", "unpaired_electrons": 0, "carriers": "on or beside the defect", "lowest_of_the_charges_tried_at_fermi_levels": "below 1.93 eV", "formation_energy_in_r2scan_ev": 5.22, "correction_included_in_hse06_ev": 0.7, "bonds_of_the_added_C": "N at 1.32, Al at 2.03, Al at 2.12 Å", "new_bonds_between_anions": ["N51–C112 at 1.32 Å"], "unpaired_electrons_tried_in_either_method": [0, 2], "starts": {"HSE06": 1, "r²SCAN": 11}, "largest_force_ev_per_angstrom": 0.039, "relaxed_positions_of_atoms_that_moved_over_0.15_angstrom": {"Al2": [1.08, 2.21, 2.28], "Al5": [8.83, 1.01, 5.89], "Al9": [10.19, 3.54, 4.58], "Al13": [9.3, -0.13, 8.56], "Al15": [8.68, 6.83, 5.27], "Al17": [6.75, 4.09, 9.05], "Al21": [0.91, 0.62, 4.96], "Al22": [10.2, 4.61, 2.13], "Al25": [8.86, 5.16, 7.92], "Al26": [11.29, 2.23, 7.2], "Al31": [9.7, 5.46, 10.3], "Al34": [10.74, 2.64, 10.25], "Al40": [1.5, 4.91, 6.85], "Al47": [3.62, 4.19, 8.52], "N51": [10.52, 4.26, 7.37], "N56": [0.2, 4.41, 0.34], "N59": [0.74, 1.31, 0.57], "O66": [2.06, 3.28, 7.36], "O68": [7.64, 0.35, 4.67], "O73": [1.47, 0.83, 3.26], "O75": [1.57, 0.83, 6.83], "O77": [5.24, 5.0, 9.15], "O82": [9.63, 1.25, 7.5], "O87": [6.6, 1.57, 6.56], "O89": [9.91, 10.39, 5.12], "O92": [4.29, 2.52, 7.91], "O95": [10.38, 2.63, 2.92], "O100": [8.77, 2.67, 5.3], "O103": [8.09, 5.0, 9.68], "O104": [8.82, 5.16, 4.71], "O105": [0.44, 2.48, 5.36], "C112": [10.31, 3.59, 8.5]}}, {"charge": "+1", "unpaired_electrons": 1, "carriers": "on or beside the defect", "lowest_of_the_charges_tried_at_fermi_levels": "above 1.93 eV and below 2.44 eV", "formation_energy_in_r2scan_ev": 6.47, "correction_included_in_hse06_ev": 0.18, "bonds_of_the_added_C": "O at 1.46, Al at 1.91, Al at 2.02 Å", "new_bonds_between_anions": ["O82–C112 at 1.46 Å"], "atoms_with_most_spin": [{"atom": "C112", "spin": 0.69}, {"atom": "O82", "spin": 0.12, "from_the_added_atom_angstrom": 1.5, "bonds": "C at 1.46, Al at 1.80, Al at 1.91 Å"}], "unpaired_electrons_tried_in_either_method": [1, 3], "starts": {"HSE06": 1, "r²SCAN": 12}, "largest_force_ev_per_angstrom": 0.018, "relaxed_positions_of_atoms_that_moved_over_0.15_angstrom": {"Al2": [1.1, 2.17, 2.27], "Al5": [9.28, 1.33, 5.69], "Al13": [9.31, -0.11, 8.67], "Al26": [11.36, 2.74, 7.08], "Al34": [10.66, 2.38, 10.29], "Al40": [1.45, 5.2, 6.88], "Al42": [3.29, 1.9, 6.49], "Al47": [3.6, 4.23, 8.42], "N51": [10.54, 4.44, 6.81], "N55": [2.8, 5.88, 8.02], "N59": [0.75, 1.19, 0.63], "N63": [8.63, -0.12, 10.38], "O66": [2.12, 3.51, 7.31], "O68": [7.78, 0.58, 4.73], "O75": [1.81, 0.81, 6.69], "O77": [5.36, 5.0, 9.1], "O82": [9.2, 1.34, 7.6], "O87": [6.46, 1.65, 6.55], "O89": [9.97, 10.26, 5.19], "O100": [8.73, 2.92, 5.19], "O111": [2.17, 3.51, 2.13], "C112": [10.35, 1.79, 8.39]}}, {"charge": "0", "unpaired_electrons": 0, "carriers": "on or beside the defect", "lowest_of_the_charges_tried_at_fermi_levels": "above 2.44 eV and below 3.27 eV", "formation_energy_in_r2scan_ev": 8.19, "bonds_of_the_added_C": "O at 1.68, Al at 1.91, Al at 2.00, Al at 2.07, Al at 2.38 Å", "new_bonds_between_anions": ["O82–C112 at 1.68 Å"], "other_minima": [{"uncorrected_energy_over_this_in_hse06_ev": 0.15, "unpaired_electrons": 0}, {"uncorrected_energy_over_this_in_hse06_ev": 1.11, "unpaired_electrons": 2}], "unpaired_electrons_tried_in_either_method": [0, 2], "starts": {"HSE06": 3, "r²SCAN": 20}, "largest_force_ev_per_angstrom": 0.038, "relaxed_positions_of_atoms_that_moved_over_0.15_angstrom": {"Al4": [3.03, 9.41, 5.87], "Al5": [9.32, 1.31, 5.75], "Al13": [9.4, -0.13, 8.66], "Al19": [2.39, 7.59, 8.7], "Al21": [0.99, 0.56, 4.97], "Al26": [11.34, 2.69, 7.18], "Al34": [10.73, 2.37, 10.25], "Al38": [8.79, 9.89, 3.97], "Al40": [1.43, 5.19, 6.89], "Al42": [3.35, 1.91, 6.43], "Al44": [1.2, 10.14, 8.01], "Al47": [3.58, 4.24, 8.41], "N52": [2.0, 8.54, 7.2], "N55": [2.78, 5.92, 8.03], "O66": [2.13, 3.52, 7.3], "O68": [7.81, 0.57, 4.72], "O70": [4.18, 10.78, 5.97], "O74": [4.03, 7.96, 5.42], "O75": [1.97, 0.71, 6.54], "O77": [5.34, 5.0, 9.09], "O82": [9.33, 1.32, 7.59], "O87": [6.51, 1.64, 6.55], "O89": [10.01, 10.26, 5.17], "O92": [4.27, 2.51, 7.89], "O97": [-0.28, 9.22, 8.45], "O100": [8.76, 2.89, 5.19], "O111": [2.18, 3.53, 2.13], "C112": [10.75, 1.43, 8.48]}}, {"charge": "−1", "unpaired_electrons": 1, "carriers": "on or beside the defect", "lowest_of_the_charges_tried_at_fermi_levels": "above 3.27 eV and below 3.46 eV", "formation_energy_in_r2scan_ev": 10.55, "correction_included_in_hse06_ev": 0.18, "bonds_of_the_added_C": "Al at 1.89, Al at 1.94, Al at 2.00 Å", "atoms_with_most_spin": [{"atom": "C112", "spin": 0.76}], "unpaired_electrons_tried_in_either_method": [1], "starts": {"HSE06": 2, "r²SCAN": 17}, "largest_force_ev_per_angstrom": 0.039, "relaxed_positions_of_atoms_that_moved_over_0.15_angstrom": {"Al5": [8.63, 1.05, 5.99], "Al9": [10.22, 3.8, 4.98], "Al13": [9.31, 0.03, 8.59], "Al21": [0.87, 0.67, 5.07], "Al23": [6.17, 1.48, 8.02], "Al26": [11.33, 2.59, 7.16], "Al38": [8.81, 9.88, 4.01], "Al40": [1.46, 5.08, 6.87], "Al42": [3.35, 1.9, 6.55], "Al47": [3.6, 4.15, 8.44], "N55": [2.83, 5.83, 8.01], "N63": [8.66, -0.13, 10.38], "O66": [2.16, 3.43, 7.37], "O68": [7.6, 0.38, 4.64], "O72": [9.31, 0.37, 2.55], "O77": [5.38, 4.99, 9.16], "O80": [3.53, 2.82, 5.12], "O82": [8.05, 1.08, 7.67], "O87": [6.19, 1.78, 6.24], "O89": [9.84, 10.44, 5.36], "O90": [8.25, 9.01, 7.77], "O92": [4.38, 2.45, 8.0], "O97": [-0.28, 9.34, 8.41], "O100": [8.74, 2.67, 5.29], "O101": [8.23, 6.56, 7.07], "O105": [0.48, 2.46, 5.34], "O108": [8.79, 8.1, 3.89], "C112": [10.6, 1.55, 8.55]}}, {"charge": "−2", "unpaired_electrons": 0, "lowest_of_the_charges_tried_at_fermi_levels": "above 3.46 eV", "formation_energy_in_r2scan_ev": 13.36, "correction_included_in_hse06_ev": 0.77, "bonds_of_the_added_C": "Al at 1.88, Al at 1.93, Al at 2.00, Al at 2.08 Å", "unpaired_electrons_tried_in_either_method": [0], "starts": {"HSE06": 1, "r²SCAN": 8}, "largest_force_ev_per_angstrom": 0.03, "relaxed_positions_of_atoms_that_moved_over_0.15_angstrom": {"Al4": [2.9, 9.41, 5.88], "Al5": [8.66, 1.05, 6.01], "Al9": [10.24, 3.78, 5.01], "Al13": [9.35, 0.02, 8.6], "Al19": [2.4, 7.57, 8.69], "Al21": [0.89, 0.68, 5.06], "Al23": [6.18, 1.48, 8.01], "Al26": [11.33, 2.58, 7.21], "Al34": [10.86, 2.28, 10.2], "Al38": [8.83, 9.88, 4.0], "Al40": [1.45, 5.1, 6.88], "Al42": [3.4, 1.9, 6.5], "Al44": [1.12, 10.25, 8.12], "Al47": [3.58, 4.17, 8.42], "N52": [1.96, 8.51, 7.22], "N55": [2.8, 5.87, 8.02], "N63": [8.65, -0.14, 10.38], "O66": [2.17, 3.46, 7.35], "O74": [3.98, 7.95, 5.42], "O75": [1.96, 0.7, 6.56], "O77": [5.37, 5.0, 9.14], "O78": [10.05, 6.33, 8.79], "O80": [3.56, 2.84, 5.08], "O82": [8.07, 1.09, 7.69], "O87": [6.23, 1.78, 6.23], "O89": [9.85, 10.44, 5.35], "O90": [8.26, 9.02, 7.75], "O92": [4.39, 2.47, 7.96], "O97": [-0.32, 9.22, 8.52], "O100": [8.76, 2.68, 5.3], "O101": [8.2, 6.56, 7.07], "O105": [0.48, 2.45, 5.37], "O108": [8.78, 8.1, 3.88], "C112": [10.87, 1.32, 8.53]}}]}